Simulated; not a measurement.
{"formula": "EuMgNi2Ge2", "space_group": "P-3m1", "property": "orbital make-up of the electronic states", "method": {"name": "r²SCAN, with Löwdin's projections of the states", "program": "our DFT code", "known_error": "In our tests on 61 crystals, our DFT code and VASP agreed within 0.05 eV on a centre and 1 point on a share nine times in ten, but another choice of orbitals often changes a share by 10 to 60% of itself, and typically moves a centre by 0.1 eV, or by 0.3 for an early metal's d and 0.7 for a metal's p."}, "notes": ["Our DFT code projects the states on free atoms' orbitals, made orthogonal by Löwdin's method, and our own script averages over energy, so counts and shares are approximate.", "A shell's centre is the mean energy of the middle 80% of its filled states, over all its element's atoms, and its marks are the means around their 10% and 90% points. Its count includes its share of the bonds, so a formally empty shell has one too.", "Energies are from the Fermi level, and states are counted down to −12 eV, or −17 for Eu 5d, Ge 4s and Ge 4p. A shell may have gaps between its marks, so its centre is a mean and needn't be a level. Weight in a distant band can pull a mark far out, and the centre too.", "Densities of states are of both spins, and are converged to about 5%, except beside narrow peaks and in dips. Those at the Fermi level are averaged over about 0.1 eV, so beside a steep edge they take in its tail.", "The rest of the states lies in shells that aren't named, such as most elements' outer s, or in no orbital, as between the atoms. Most metals' empty p shells aren't projected on, so their neighbours' counts and shares take in part of that weight.", "The d shell of Eu is wide enough to take in part of the neighbours' states, so its weight in the filled states and at the Fermi level can be too high.", "These states are calculated without spin–orbit coupling, which would split Eu 4f.", "The remaining notes are on the crystal's structure and ground state.", "r²SCAN puts Eu's filled 4f levels too high, which narrows the gap of a compound of divalent Eu or closes it, and its volume can be 5% too small. It also binds trivalent Eu too weakly, by about 0.6 eV for each Eu atom beyond its usual error, in our test against measurement.", "r²SCAN can choose the wrong magnetic order in a metal."], "structure": {"cell": {"a": 4.148, "c": 7.008}, "sites": [["Eu", "1a", 0, 0, 0], ["Mg", "1b", 0, 0, 0.5], ["Ni", "2d", "1/3", "2/3", 0.362], ["Ge", "2d", "1/3", "2/3", 0.7122]], "relaxed_in": "r²SCAN", "starting_structure": "a guess, made by putting other elements into another crystal's structure, and relaxing or resizing it with learned potentials"}, "values": {"filled_shells": {"Eu 5d": {"electrons_per_atom": 1.8, "centre_eV": -2.94, "lower_mark_eV": -9.1, "upper_mark_eV": -0.4}, "Eu 4f": {"electrons_per_atom": 6.8, "centre_eV": -0.38, "lower_mark_eV": -0.5, "upper_mark_eV": -0.2}, "Ni 3d": {"electrons_per_atom": 8.9, "centre_eV": -2.01, "lower_mark_eV": -3.4, "upper_mark_eV": -1.0}, "Ge 4s": {"electrons_per_atom": 1.5, "centre_eV": -8.99, "lower_mark_eV": -10.4, "upper_mark_eV": -5.1}, "Ge 4p": {"electrons_per_atom": 3.3, "centre_eV": -3.13, "lower_mark_eV": -5.1, "upper_mark_eV": -0.8}}, "states_at_the_fermi_level_per_eV_per_atom": 0.59, "mean_states_per_eV_per_atom_in_ranges_from_the_fermi_level": {"−1.5 to 0 eV": 1.4, "−0.3 to 0 eV": 1.17, "0 to 0.3 eV": 0.53, "0 to 1.5 eV": 0.41}, "shares_at_the_fermi_level_percent": {"Ni 3d": 31, "Ge 4p": 26, "Eu 4f": 24, "Eu 5d": 13, "Ge 4s": 2, "the rest": 6}, "states_at_the_fermi_level_per_eV_per_atom_of_its_element": {"Eu 5d": 0.44, "Eu 4f": 0.84, "Ni 3d": 0.55, "Ge 4s": 0.027, "Ge 4p": 0.46}}, "ground_state": {"method": "r²SCAN", "program": "our DFT code", "energy_above_hull_meV_per_atom": 5, "magnetic_order": "antiferromagnetic"}, "notes_on_the_results": {"notes": ["Within 1.5 eV of the Fermi level the density of states, per eV and atom and averaged over about 0.1 eV, is highest (4.70) at −0.40 eV. It stays above half of that from −0.53 to −0.28 eV. Within 1.5 eV of the Fermi level it is lowest (0.17) at the upper end of that range."]}, "run_times": {"this_property": ["Our DFT code, r²SCAN single point with density of states (12 atoms, 486 k-points, 3,179-point k-mesh for the density of states, spin-polarised): 7.6 min on 16 vCPUs (Intel Xeon)."]}}